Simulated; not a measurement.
{"title": "H₂O breaking the last Ge–Ge back bond of (*Ge)GeH₂(OH), on Ge(111), with one H on each top Ge atom", "sort": "cleavage of the last back bond", "process": "chemical etching, by neutral molecules or atoms in a vacuum, with no ions, light or solvent", "equation": "(*Ge)GeH₂(OH) + H₂O(g) → *GeH + GeH₂(OH)₂(g)", "notation": "A star marks an atom that is bound to the rest of the solid, a dot a dangling bond, and (g) one molecule or atom in the gas.", "surface": "Ge(111), with one H on each top Ge atom. In place of one H, a further Ge atom with H, H and OH was bound to the surface.", "molecules": ["H₂O, water"], "series": [{"series": "A molecule breaks one of a surface atom's bonds (the proton's relay: none; the surface: Ge(111), with one H on each top Ge atom; the site: 1; the bond: to *Ge (a back bond); the atom's end groups: H₂(OH); the atom's bonds to the solid: 1; the added atom: Ge)", "what_changes": "the etchant", "here": "H₂O"}, {"series": "A molecule breaks one of a surface atom's bonds (the etchant: H₂O; the proton's relay: none; the surface: Ge(111), with one H on each top Ge atom; the site: 1; the bond: to *Ge (a back bond); the atom's bonds to the solid: 1; the added atom: Ge)", "what_changes": "the atom's end groups", "here": "H₂(OH)"}], "method": {"slab": "The slab was cut from the bulk crystal, with 3 bilayers and an H-capped back. The lowest bilayer and its H are held. For this record DFT relaxed all but the 27 held atoms of the slab's 76 (Ge₅₅H₂₀O), in a periodic cell of 12.00 by 12.00 Å at 120° (1.25 nm²) that is 27.5 Å high. The cell's sides and the held atoms' places were set beforehand, with our DFT code, another plane-wave PAW code.", "dft": "Plane-wave PAW DFT in VASP 6.6.1, with a cutoff of 500 eV, a 2×2 mesh of k-points shifted from Γ by 0.5 and 0.5 of a step, Gaussian smearing of 0.01 eV and a dipole correction. Each gas is one molecule in a box, at the same cutoff. The PAW datasets are VASP's Ge_GW, Ge_d, H_GW and O_GW_new, whose projectors are applied in real space on slabs. Of an element's two, the one with the d shell as valence is for its atoms in the bonds that the search named, those that leave, those bound to N, O or F before the step, and a gas's. Structures were converged on r²SCAN+rVV10's own forces, to 0.045 eV/Å unless a doubt says otherwise, by our optimiser, in which a learned potential only chooses the next point. Each energy is then a single point from a fresh start, with its total moment held at a whole number. Where a closed shell on a slab had orbitals that polarise easily, or a narrow gap, a start with opposed moments was tried too, and a triplet if that won, if the gap was narrow or, in r²SCAN+rVV10, if one atom had filled and empty levels close together. A molecule with a small gap was tried at other total moments. Other methods began from r²SCAN+rVV10's moments, and on a slab kept an open shell's total. The lowest state is given, and that search can miss a lower one. The values in HSE06-D3(BJ), rev-vdW-DF2 and RPBE are such single points on r²SCAN+rVV10's structures, and not those methods' own minima or saddles. RPBE has no dispersion term, so can put a state that dispersion binds, as it does a large adsorbed molecule, far too high. Short launches in RPBE start each run, seed its spins, and print the charges of r²SCAN+rVV10's orbitals, which they then hold still. Their energies and forces, of which VASP can warn, aren't used. HSE06's exact exchange is on VASP's coarser grid (PRECFOCK = Fast), which by an estimate puts about 1% of such cases off by 0.02 to 0.05 eV, or over 10% of a small value.", "search": "Paths were searched with the potential PET-MAD (PET-MAD-S 1.6, learned from r²SCAN without spin), with D3(BJ) added. From 1 choice of reacting atoms it relaxed 112 poses with the bonds half made, tried to climb from 16 of them to saddles, and drove the bonds from 10 other starts, and found 16 paths, repeats included. 6 of the lowest paths were then tried in DFT. The record gives one that runs downhill from the gas if there is one, and otherwise the lowest, preferring those without side reactions. Each saddle has a negative curvature in DFT, and was followed down on both sides. A lower path, or another reaction altogether, may exist. Any barrier between the gas and the path's start wasn't searched for in DFT. Beside those counts, a second search from 32 new starts, with another learned potential, offered DFT two further paths. The lowest product was also sought by a second search, from new starts.", "clusters": "A value “on a cluster” is the slab's in HSE06-D3(BJ), plus the named method's less HSE06-D3(BJ)'s on H14Ge5O2, which is cut from each structure around the reacting atoms, with H on its 9 cut bonds. A gas is its own cluster. Those runs are PySCF's, all-electron and scalar-relativistic (X2C), with density fitting and no counterpoise correction. The functionals are in x2c-TZVPPall with added diffuse functions, and the VV10 and rVV10 terms are evaluated on densities that were converged without them. CCSD(T) is on restricted Hartree–Fock orbitals in x2c-TZVPPall, with a frozen core, and without the empty natural orbitals that MP2 and HSE06 hardly fill. MP2 adds those orbitals and the step to x2c-QZVPPall with diffuse functions, without extrapolating. Whatever the cluster leaves out, such as most of a molecule's binding by dispersion, stays the hybrid's. As a test of the cut, the change from r²SCAN+rVV10 to HSE06-D3(BJ) in the barrier differs by 0.03 eV between cluster and slab, or 2% of that value. In six steps of deposition, ωB97M-V's values on a cluster lay a mean 0.07 eV (6%) from its values on the whole slab in our DFT code, mostly binding more, and 0.19 eV (25%) for one adsorption.", "zero_point_terms": "They are harmonic, from the vibrations of 12 atoms at and around the reacting bonds, with all the others held. DFT's are from central differences of 0.03 Å, which soften the turning of an X–H, so that a free H₂'s or HF's reads up to about 200i cm⁻¹. "}, "known_errors": ["Where 17 saddles from the same search were set against experiments, mostly for small molecules on silicon and metals, r²SCAN+rVV10's energy from the gas was off by 0.38 eV on average (70% of their mean size), and too low in 16. Against seven measured activation energies of eliminations from silanes, halodisilanes and germanes in the gas, r²SCAN+rVV10 with zero-point terms was off by 0.18 eV on average (8%), and missed our mark on the changes between like reactions (0.28 eV off, or about 100% of their mean size). On those molecules ωB97M-V (7%) and CCSD(T) (5%) met our marks. The highest step of one atom's removal didn't predict the measured activation energies of eight whole etches of Si and SiO₂, and missed our mark. Three of those, all by halogens or their atoms, had a stage for which no path to a stable product was found, and the other five were off by 0.8 eV on average (about 80%). These checks, and any counts of repeated searches, are from calculations in our DFT code, another code. The quickest 26 of 28 steps that were searched afresh in both codes had the same sort of outcome, though in one a search found only a part of the path. Their r²SCAN+rVV10 barriers and other energies differed by a mean 0.018 eV (under 2%), and by at most 0.05 eV but for two reaction energies (0.13 and 0.28 eV), whose searches probably found different products. The other 2 weren't compared.", "In a random 44 steps with a whole barrier, a harder search from another seed moved that by a mean 0.04 eV (3%), and lowered no highest saddle by over 0.05 eV, but in two it found only a barrier 0.3 or 0.5 eV (5 or 48%) higher. Of eight with a partial or stray path, it lowered one by 1.05 eV (75% of those barriers' mean). Of 11 with no barrier, it gave a saddle in one. ", "Energies are electronic ones, extrapolated to no smearing, with no zero-point, thermal or entropy terms and no spin–orbit coupling. They hold for this slab and coverage, and the slab's size wasn't varied for this case."], "reacting_bonds": {"mechanism_searched": "The reacting Ge atom gains OH, and the Ge atom from which it parts gains H.", "site_and_mechanism": "directly", "bonds_to_form": ["Ge72–O77", "Ge46–H78"], "bonds_to_break": ["O77–H78", "Ge72–Ge46"]}, "outcome": "One saddle was found on the path.", "values": [{"quantity": "barrier", "definition": "The energy of the saddle less that of the adsorbed complex. The path itself starts 0.12 eV above the latter, and no barrier between those two was calculated.", "eV": {"r²SCAN+rVV10": 1.57, "CCSD(T) on a cluster": 1.75, "HSE06-D3(BJ)": 1.6, "rev-vdW-DF2": 1.41, "RPBE": 1.39, "ωB97M-V on a cluster": 1.66}, "agreement": "The slab's 3 methods with dispersion span 0.19 eV, or 12% of r²SCAN+rVV10's value.", "zero_point_term_to_add_eV": {"r²SCAN+rVV10": 0.0}}, {"quantity": "saddle's energy from the gas", "definition": "The energy of the saddle less that of the reactants apart. It's negative where the saddle lies below the gas's level.", "eV": {"r²SCAN+rVV10": 1.21, "CCSD(T) on a cluster": 1.47, "HSE06-D3(BJ)": 1.3, "rev-vdW-DF2": 1.1, "RPBE": 1.41, "ωB97M-V on a cluster": 1.37}, "agreement": "The slab's 3 methods with dispersion agree on the sign, and span 0.20 eV, or 17% of r²SCAN+rVV10's value. RPBE, without dispersion, has the same sign as r²SCAN+rVV10.", "zero_point_term_to_add_eV": {"r²SCAN+rVV10": 0.07}}, {"quantity": "reverse barrier", "definition": "The energy of the saddle less that of the path's end.", "eV": {"r²SCAN+rVV10": 1.11, "CCSD(T) on a cluster": 1.35, "HSE06-D3(BJ)": 1.09, "rev-vdW-DF2": 0.95, "RPBE": 1.16, "ωB97M-V on a cluster": 1.27}, "agreement": "The slab's 3 methods with dispersion span 0.16 eV, or 14% of r²SCAN+rVV10's value.", "zero_point_term_to_add_eV": {"r²SCAN+rVV10": 0.1}}, {"quantity": "adsorption energy", "definition": "The energy of the adsorbed complex less that of the reactants apart. It's negative where the gas binds, before it reacts. Only places near the reacting sites were searched.", "eV": {"r²SCAN+rVV10": -0.36, "CCSD(T) on a cluster": -0.28, "HSE06-D3(BJ)": -0.3, "rev-vdW-DF2": -0.31, "RPBE": 0.02, "ωB97M-V on a cluster": -0.29}, "agreement": "The slab's 3 methods with dispersion agree on the sign, and span 0.06 eV, or 17% of r²SCAN+rVV10's value.", "zero_point_term_to_add_eV": {"r²SCAN+rVV10": 0.07}}, {"quantity": "reaction energy", "definition": "The energy of the products apart less that of the reactants apart. It's negative where the step releases energy. The surface after was relaxed from this path's end, and may not be in its lowest form.", "eV": {"r²SCAN+rVV10": 0.28, "CCSD(T) on a cluster": 0.34, "HSE06-D3(BJ)": 0.47, "rev-vdW-DF2": 0.32, "RPBE": 0.05, "ωB97M-V on a cluster": 0.32}, "agreement": "The slab's 3 methods with dispersion agree on the sign, and span 0.19 eV, or 68% of r²SCAN+rVV10's value. RPBE, without dispersion, has the same sign as r²SCAN+rVV10.", "zero_point_term_to_add_eV": {"r²SCAN+rVV10": -0.02}}, {"quantity": "reaction energy before anything leaves", "definition": "The energy of the path's end less that of the reactants apart.", "eV": {"r²SCAN+rVV10": 0.09, "CCSD(T) on a cluster": 0.12, "HSE06-D3(BJ)": 0.21, "rev-vdW-DF2": 0.15, "RPBE": 0.25, "ωB97M-V on a cluster": 0.09}, "agreement": "The slab's 3 methods with dispersion agree on the sign, and span 0.12 eV. RPBE, without dispersion, has the same sign as r²SCAN+rVV10.", "zero_point_term_to_add_eV": {"r²SCAN+rVV10": -0.03}}, {"quantity": "desorption energy of what leaves", "definition": "The energy of the products apart less that of the path's end. It includes the surface's relaxation afterwards, and no barrier to it was searched for.", "eV": {"r²SCAN+rVV10": 0.19, "CCSD(T) on a cluster": 0.22, "HSE06-D3(BJ)": 0.26, "rev-vdW-DF2": 0.17, "RPBE": -0.2, "ωB97M-V on a cluster": 0.22}, "agreement": "The slab's 3 methods with dispersion agree on the sign, and span 0.09 eV, or 47% of r²SCAN+rVV10's value. RPBE, without dispersion, has the opposite sign to r²SCAN+rVV10.", "zero_point_term_to_add_eV": {"r²SCAN+rVV10": 0.01}}], "rate_constants": {"about": "log₁₀ of rates in s⁻¹ over one saddle at one site, by harmonic transition-state theory. Each takes its method's energies, and r²SCAN+rVV10's quantum vibrations of the atoms that the zero-point terms cover, with those under 50 cm⁻¹ raised to that. The spread is that of the methods with dispersion. It isn't the whole error, since tunnelling, other paths, anharmonic motion and the other atoms' entropy are left out. None is given where a barrier is too low for the theory, or from a molecule that the method binds by under 3kT. They haven't been checked against measurements, and aren't rates of growth or etching.", "tables": [{"of": "From the gas over the saddle. It's for a free site and an ideal gas at 1 Torr, and holds while adsorbed molecules mostly desorb again. None is given where they would mostly fill the site.", "rates": [{"celsius": 25, "log10_per_second": {"r²SCAN+rVV10": -19.0, "CCSD(T) on a cluster": -23.5, "HSE06-D3(BJ)": -20.5, "rev-vdW-DF2": -17.2, "RPBE": -22.5, "ωB97M-V on a cluster": -21.7}, "spread_in_decades": 6.3}, {"celsius": 250, "log10_per_second": {"r²SCAN+rVV10": -9.9, "CCSD(T) on a cluster": -12.5, "HSE06-D3(BJ)": -10.8, "rev-vdW-DF2": -8.8, "RPBE": -11.9, "ωB97M-V on a cluster": -11.4}, "spread_in_decades": 3.7}, {"celsius": 600, "log10_per_second": {"r²SCAN+rVV10": -4.9, "CCSD(T) on a cluster": -6.5, "HSE06-D3(BJ)": -5.5, "rev-vdW-DF2": -4.3, "RPBE": -6.1, "ωB97M-V on a cluster": -5.9}, "spread_in_decades": 2.2}]}, {"of": "From the adsorbed complex over the saddle. The molecule can desorb instead, so this doesn't rank gases by how readily they react.", "rates": [{"celsius": 25, "log10_per_second": {"r²SCAN+rVV10": -14.9, "CCSD(T) on a cluster": -18.0, "HSE06-D3(BJ)": -15.4, "rev-vdW-DF2": -12.3, "RPBE": null, "ωB97M-V on a cluster": -16.5}, "spread_in_decades": 5.7}, {"celsius": 250, "log10_per_second": {"r²SCAN+rVV10": -3.7, "CCSD(T) on a cluster": -5.5, "HSE06-D3(BJ)": -4.0, "rev-vdW-DF2": -2.2, "RPBE": null, "ωB97M-V on a cluster": -4.6}, "spread_in_decades": 3.3}, {"celsius": 600, "log10_per_second": {"r²SCAN+rVV10": 2.2, "CCSD(T) on a cluster": null, "HSE06-D3(BJ)": 2.1, "rev-vdW-DF2": 3.1, "RPBE": null, "ωB97M-V on a cluster": 1.7}}]}, {"of": "Backwards from the path's end over the saddle. The molecule can desorb instead, so this doesn't rank gases by how readily they react.", "rates": [{"celsius": 25, "log10_per_second": {"r²SCAN+rVV10": -9.0, "CCSD(T) on a cluster": -13.0, "HSE06-D3(BJ)": -8.6, "rev-vdW-DF2": -6.1, "RPBE": null, "ωB97M-V on a cluster": -11.7}, "spread_in_decades": 6.9}, {"celsius": 250, "log10_per_second": {"r²SCAN+rVV10": -0.3, "CCSD(T) on a cluster": -2.6, "HSE06-D3(BJ)": -0.1, "rev-vdW-DF2": 1.3, "RPBE": null, "ωB97M-V on a cluster": -1.8}, "spread_in_decades": 3.9}, {"celsius": 600, "log10_per_second": {"r²SCAN+rVV10": null, "CCSD(T) on a cluster": 2.9, "HSE06-D3(BJ)": 4.4, "rev-vdW-DF2": null, "RPBE": null, "ωB97M-V on a cluster": 3.4}}]}]}, "notes": ["A separate search over sites and conformers found no product of this equation alone that lies more than 0.05 eV below this path's."], "states": {"about": "All of these are r²SCAN+rVV10's, unless a key names another method. An atom's number is its place in the cell, and a bonded neighbour is any atom within about 1.3 times the sum of the covalent radii, which at a saddle can be a mere contact. Energies count from the surface before the step, with any arriving gas far away. An imaginary wavenumber is from DFT's curvature along a direction that the optimiser's model gave, so its size is roughly a lower limit. Stiff vibrations are the harmonic ones above 1300 cm⁻¹, of the atoms around the reacting bonds alone. A slab's gap and edges are those of the whole thin slab at its k-points, surface states and underside included, so they aren't the material's own. Those points omit Γ, so they can overstate even the slab's gap, and serve only to compare states. Where a molecule has no bound empty level, its LUMO is a state of its box. The dipole is the whole cell's, and is positive where its positive end is on top. Bader's charges are left out where their basins were doubtful, and on a slab with covalent bonds between like atoms, where their signs can mislead. Hirshfeld's are on another scale, and are usually several times smaller. ", "in_order": [{"state": "the surface before the step", "is": "a minimum", "lengths_Å": {"Ge72–Ge46": 2.43}, "stiff_vibrations_per_cm": [2079, 2137, 3752], "bonded_neighbours_Å": {"Ge46": "Ge72 2.43, Ge40 2.44, Ge39 2.44, Ge37 2.44", "Ge72": "H74 1.53, H73 1.54, O75 1.79, Ge46 2.43"}, "hirshfeld_charges_e": {"Ge46": -0.01, "Ge72": 0.29}, "gap_eV": {"r²SCAN+rVV10": 1.49, "HSE06-D3(BJ)": 1.82}, "band_edges_from_the_vacuum_eV": {"r²SCAN+rVV10": {"highest_filled": -4.89, "lowest_empty": -3.41}, "HSE06-D3(BJ)": {"highest_filled": -5.07, "lowest_empty": -3.25}}, "dipole_e_Å": -0.14}, {"state": "the arriving gas", "is": "a molecule of H₂O", "lengths_Å": {"O77–H78": 0.96}, "stiff_vibrations_per_cm": [1629, 3778, 3882], "bonded_neighbours_Å": {"O77": "H78 0.96, H79 0.96", "H78": "O77 0.96"}, "hirshfeld_charges_e": {"O77": -0.31, "H78": 0.15}, "homo_lumo_gap_eV": {"r²SCAN+rVV10": 7.19, "HSE06-D3(BJ)": 7.95}}, {"state": "the adsorbed complex", "is": "a minimum off the path, the lowest that was found with the gas whole, which may lie at another site", "energy_eV": -0.36, "lengths_Å": {"O77–H78": 0.96, "H79–O75": 1.89, "O77–Ge49": 3.34}, "stiff_vibrations_per_cm": [1643, 2088, 2136, 3559, 3766, 3825], "bonded_neighbours_Å": {"Ge49": "H66 1.55, Ge42 2.43, Ge43 2.44, Ge40 2.45", "O75": "H76 0.96, Ge72 1.81", "O77": "H78 0.96, H79 0.97", "H78": "O77 0.96", "H79": "O77 0.97"}, "hirshfeld_charges_e": {"Ge49": 0.06, "O75": -0.29, "O77": -0.28, "H78": 0.15, "H79": 0.1}, "gap_eV": {"r²SCAN+rVV10": 1.48, "HSE06-D3(BJ)": 1.81}, "dipole_e_Å": 0.05}, {"state": "the path's start", "is": "a minimum", "energy_eV": -0.24, "lengths_Å": {"Ge72–O77": 2.8, "Ge46–H78": 3.93, "O77–H78": 0.97, "Ge72–Ge46": 2.44}}, {"state": "the saddle", "is": "a saddle", "energy_eV": 1.21, "lengths_Å": {"Ge72–O77": 2.04, "Ge46–H78": 2.34, "O77–H78": 1.0, "Ge72–Ge46": 3.11}, "angles_deg": {"H78–O77–Ge72": 98, "Ge46–Ge72–O77": 72, "O77–H78–Ge46": 136, "Ge72–Ge46–H78": 50}, "stiff_vibrations_per_cm": [1566, 2129, 2176, 3118, 3411, 3706], "bonded_neighbours_Å": {"Ge46": "Ge37 2.46, Ge39 2.46, Ge40 2.48", "Ge72": "H74 1.52, H73 1.52, O75 1.76, O77 2.04", "O77": "H79 0.98, H78 1.00, Ge72 2.04", "H78": "O77 1.00"}, "hirshfeld_charges_e": {"Ge46": -0.09, "Ge72": 0.46, "O77": -0.15, "H78": 0.11}, "gap_eV": {"r²SCAN+rVV10": 1.45, "HSE06-D3(BJ)": 1.79}, "dipole_e_Å": 0.24}, {"state": "the path's end", "is": "a minimum", "energy_eV": 0.09, "lengths_Å": {"Ge72–O77": 1.78, "Ge46–H78": 1.54, "O77–H78": 2.8, "Ge72–Ge46": 4.53}, "stiff_vibrations_per_cm": [2049, 2103, 2190, 3760, 3770], "bonded_neighbours_Å": {"Ge46": "H78 1.54, Ge40 2.43, Ge37 2.44, Ge39 2.44", "Ge72": "H74 1.52, H73 1.53, O75 1.77, O77 1.78", "O77": "H79 0.96, Ge72 1.78", "H78": "Ge46 1.54"}, "hirshfeld_charges_e": {"Ge46": 0.05, "Ge72": 0.46, "O77": -0.32, "H78": -0.06}, "gap_eV": {"r²SCAN+rVV10": 1.48, "HSE06-D3(BJ)": 1.82}, "dipole_e_Å": -0.3}, {"state": "the surface after the step", "is": "a minimum", "lengths_Å": {"Ge46–H78": 1.54}, "stiff_vibrations_per_cm": [2037], "bonded_neighbours_Å": {"Ge46": "H78 1.54, Ge40 2.44, Ge39 2.44, Ge37 2.44", "H78": "Ge46 1.54"}, "hirshfeld_charges_e": {"Ge46": 0.05, "H78": -0.06}, "gap_eV": {"r²SCAN+rVV10": 1.49, "HSE06-D3(BJ)": 1.82}, "band_edges_from_the_vacuum_eV": {"r²SCAN+rVV10": {"highest_filled": -4.69, "lowest_empty": -3.2}, "HSE06-D3(BJ)": {"highest_filled": -4.87, "lowest_empty": -3.05}}, "dipole_e_Å": 0.0}, {"state": "the leaving gas", "is": "a molecule of GeH₄O₂", "lengths_Å": {"Ge72–O77": 1.78}, "stiff_vibrations_per_cm": [2163, 2177, 3817, 3821], "bonded_neighbours_Å": {"Ge72": "H74 1.52, H73 1.52, O75 1.78, O77 1.78", "O77": "H79 0.96, Ge72 1.78"}, "hirshfeld_charges_e": {"Ge72": 0.47, "O77": -0.33}, "homo_lumo_gap_eV": {"r²SCAN+rVV10": 6.92, "HSE06-D3(BJ)": 7.65}}]}, "structures": {"about": "Positions in Å of the reacting groups and the atoms that hold them, with the vacuum along +z. The minima and saddles are r²SCAN+rVV10's. The slab is periodic in its plane, so two bonded atoms may be printed a cell apart.", "the path's start": "Ge37 2.02 8.07 14.09; Ge39 4.01 4.64 14.07; Ge40 6.00 8.08 14.11; Ge46 4.01 6.93 14.94; Ge72 3.70 6.75 17.35; H73 4.70 5.83 18.05; H74 3.42 8.07 18.04; O75 2.08 5.94 17.43; H76 2.16 4.98 17.34; O77 6.10 8.13 17.79; H78 6.15 9.04 17.47; H79 6.92 7.72 17.47", "the saddle": "Ge37 2.06 8.05 14.06; Ge39 4.01 4.70 14.09; Ge40 5.92 8.05 14.05; Ge46 3.98 6.94 15.11; Ge72 4.23 6.07 18.09; H73 4.42 4.79 17.29; H74 4.72 5.95 19.53; O75 2.66 6.83 18.30; H76 2.25 7.00 17.44; O77 5.67 7.45 17.70; H78 5.31 7.79 16.83; H79 6.56 7.11 17.46", "the path's end": "Ge37 2.00 8.08 14.05; Ge39 4.00 4.62 14.08; Ge40 6.01 8.09 14.05; Ge46 4.01 6.94 14.82; Ge72 4.28 4.85 18.83; H73 4.04 3.60 17.99; H74 4.46 4.62 20.32; O75 2.91 5.97 18.72; H76 2.93 6.46 17.89; O77 5.72 5.69 18.18; H78 4.02 6.99 16.36; H79 6.10 5.19 17.45"}, "run_times": ["relaxations with the learned potential PET-MAD and D3(BJ) (76 atoms): 77 s on 8 vCPUs (AMD EPYC).", "search for the step's paths with the learned potential PET-MAD and D3(BJ) (79 atoms): 1,944 s on 16 vCPUs (AMD EPYC).", "starts for a second search with the learned potential PET-MAD and D3(BJ) (79 atoms): 282 s on 8 vCPUs (AMD EPYC).", "searches for saddles and their ends with a learned potential, and not DFT (79 atoms): 101 s on one shared H100.", "single points on a second search's paths with the learned potential PET-MAD and D3(BJ) (79 atoms): 118 s on 4 vCPUs (Intel Xeon).", "search for the lowest product with the learned potential PET-MAD and D3(BJ) (79 atoms): 109 s on 16 vCPUs (Intel Xeon).", "first guesses at the step's saddles with the learned potential PET-MAD and D3(BJ) (79 atoms): 196 s on 16 vCPUs (Intel Xeon).", "relaxations with a learned potential, and not DFT (72 atoms): 5 s on one shared H100.", "checks of the proposed structures with the learned potential PET-MAD and D3(BJ) (79 atoms): 42 s on 8 vCPUs (AMD EPYC).", "single points of a molecule or a capped cluster in HSE06-D3(BJ), ωB97M-V, r²SCAN+rVV10, in a triple-zeta basis, in PySCF, 4 runs (3 to 18 atoms): 12 to 199 s each on 8 vCPUs (AMD EPYC, Intel Xeon).", "CCSD(T) of a molecule or a capped cluster in a triple-zeta basis, with MP2 in a quadruple-zeta one, in PySCF, 2 runs (14 to 18 atoms): 314 to 1,778 s each on 16 vCPUs (AMD EPYC, Intel Xeon).", "CCSD(T) of a molecule or a capped cluster in a triple-zeta basis, with MP2 in a quadruple-zeta one, in PySCF, 2 runs (3 to 7 atoms): 6 to 32 s each on 8 vCPUs (AMD EPYC, Intel Xeon).", "single points of a molecule or a capped cluster in HSE06-D3(BJ), ωB97M-V, r²SCAN+rVV10, in a triple-zeta basis, in PySCF, 3 runs (21 atoms): 142 to 164 s each on 16 vCPUs (AMD EPYC, Intel Xeon).", "CCSD(T) of a molecule or a capped cluster in a triple-zeta basis, with MP2 in a quadruple-zeta one, in PySCF, in which at least one calculation stopped for want of memory, 3 runs (21 atoms): 73 to 82 s each on 16 vCPUs (AMD EPYC, Intel Xeon).", "CCSD(T) of a molecule or a capped cluster in a triple-zeta basis, with MP2 in a quadruple-zeta one, in PySCF, 3 runs (21 atoms): 2,098 to 2,773 s each on 32 vCPUs (AMD EPYC, Intel Xeon)."]}